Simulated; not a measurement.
{"formula": "Cu3ZnFe4O12", "space_group": "Im-3", "property": "Bader charges", "method": {"name": "r²SCAN+U (U = 3 eV on Cu and 2.5 eV on Fe), with Bader's analysis of the density", "program": "our DFT code", "known_error": "In our tests on over 100 crystals, our DFT code's and VASP's mean charges of an element differed by 0.01 e in the median, and by about 0.3 e at most, in perchlorates, where our DFT code's match a calculation with all the electrons."}, "notes": ["A Bader charge is not an oxidation state: in a salt it's usually smaller, and in an alloy it also counts how the atoms share the space.", "Our own script averages the atoms' charges, and gives any maximum of the density on a bond between two like atoms of a non-metal or metalloid to those atoms.", "Electrons between the atoms, as in an electride, count as an atom's unless the density has a maximum there.", "The remaining notes are on the crystal's structure and ground state.", "r²SCAN+U can choose the wrong magnetic order, or give one to a crystal that really has none."], "caution": "The crystal's structure or ground state is in some doubt; see the notes after the results.", "structure": {"cell": {"a": 7.308}, "sites": [["Cu", "6b", 0, 0.5, 0.5], ["Zn", "2a", 0, 0, 0], ["Fe", "8c", 0.25, 0.25, 0.25], ["O", "24g", 0, 0.1684, 0.3107]], "relaxed_in": "r²SCAN+U (U = 3 eV on Cu and 2.5 eV on Fe)", "starting_structure": "a calculated one from the Alexandria database"}, "values": {"mean_charges_e": {"Cu": 1.29, "Zn": 1.38, "Fe": 1.97, "O": -1.09}, "mean_basin_volumes_Å3": {"Cu": 8.8, "Zn": 10.4, "Fe": 7.1, "O": 10.8}}, "ground_state": {"method": "r²SCAN+U", "program": "our DFT code", "energy_above_hull_meV_per_atom": 156, "magnetic_order": "ferrimagnetic"}, "notes_on_the_results": {"notes": ["The remaining notes are on the crystal's structure and ground state.", "In its magnetic order, a distortion strains the crystal by up to 0.6% and shifts atoms by up to 0.05 Å, which is averaged out in the structure that is given.", "The crystal comes out as a metal with its U, which suits insulators: a U favours moments, and an order of charges or orbitals that would open a gap can be missed."]}, "run_times": {"this_property": ["Our DFT code, r²SCAN+U single point with Bader charges (20 atoms, 8×8×8 k-mesh, spin-polarised): 1.7 min on 16 vCPUs (Intel Xeon)."]}}